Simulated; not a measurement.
{"formula": "CaCu2GaF8", "space_group": "C2/m", "property": "magnetic ordering temperature, exchange couplings and magnons", "method": {"name": "r²SCAN linear response, with a classical Monte Carlo", "program": "The DFT code and UppASD 6.0.2", "known_error": "Our tests had too few crystals with such spins to give its error, but a weak ferromagnet's temperature can be over ten times too high."}, "notes": ["These values belong to the calculated collinear order, which may well not be the real one, and another order would have others.", "The spins are turned slightly, with all the electrons free to relax, and the energy is mapped on E = −Σ J e·e over pairs of unit vectors, so a positive J favours parallel spins.", "The response is on a k-mesh of 605 points, with 132 empty bands and a smearing of 0.1 eV.", "The response leaves out the U with which the crystal was relaxed.", "The Curie–Weiss temperature is much rougher than an ordering temperature, and can have the wrong sign where couplings compete.", "The remaining notes are on the crystal's structure and ground state.", "r²SCAN+U can choose the wrong magnetic order, or give one to a crystal that really has none."], "caution": "Some of these results are doubtful; see the notes after them.", "structure": {"cell": {"a": 6.861, "b": 6.773, "c": 6.601, "beta": 94.68}, "sites": [["Ca", "2a", 0, 0, 0], ["Cu", "4i", 0.4838, 0, 0.743], ["Ga", "2c", 0, 0, 0.5], ["F", "4i", 0.2777, 0, 0.5145], ["F", "4i", 0.3194, 0, 0.0241], ["F", "8j", 0.0049, 0.1896, 0.7129]], "relaxed_in": "r²SCAN+U (U = 3 eV on Cu)", "starting_structure": "a calculated one from the Alexandria database"}, "values": {"curie_temperature_K": null}, "ground_state": {"method": "r²SCAN+U", "program": "dft", "energy_above_hull_meV_per_atom": 87, "magnetic_order": "ferromagnetic", "kind_of_order_is_decided_in_this_method": false}, "notes_on_the_results": {"notes": ["This response gave KCuF₃ over four times its measured temperature, so for a fluoride with spins on Cu none of the figures below is given as a value.", "An oxide or a halide without a gap is often a false metal, whose couplings can be far from the real crystal's.", "In this calculation it is a metal. Its spins are Cu 0.50 μB, with what they induce around them.", "The chief couplings in meV, each with the first atom's number of such neighbours: Cu–Cu +0.04 (1 at 3.23 Å), +6.91 (1 at 3.38 Å), +2.10 (2 at 5.51 Å), +0.08 (2 at 5.86 Å), +0.26 (2 at 6.08 Å), +1.59 (2 at 6.77 Å).", "All of one atom's couplings add up to: Cu +15.1 meV. The model fades them out between 7 and 14 Å, and each sum is of the faded ones, though the chief couplings are given whole.", "In the model this order is stable against every small turn, so no spiral, canting or other order lies lower.", "In a classical Monte Carlo (UppASD) it orders at 35 K, against 58 K in mean field. Moments this small change their size as they turn, which the model leaves out, so the temperatures may be wrong by a factor of two or more. The Curie–Weiss temperature is +58 K.", "Magnons, by UppASD's linear spin-wave theory without anisotropy: their band is 105 meV wide, and the stiffness D of ħω = Dq² is 181 meV Å², the geometric mean of three principal values that run from 54 to 390. That is an exchange stiffness A of 0.47 pJ/m. The higher magnons would be broadened by the electrons' spin flips. The model holds these small moments at a fixed size, so its magnons may be far off.", "The remaining notes are on the crystal's structure and ground state.", "The lowest calculated mixture of competing phases rests on the fitted energy of Cu, with which that metal's compounds are usually off by 0.1 eV for each of its atoms, and seldom by over 0.3. Alloys and other metal-rich compounds of Cu are left out in r²SCAN+U, and one of them might lower the mixture.", "The magnetic order is undecided, since the lowest states are too close to rank with confidence.", "The ground state's Fermi level lies about 0.2 eV above a gap of about 1.7 eV, with 1 electron between them for every 12 atoms, and about 0.2 eV below a gap of about 1.6 eV, with 1 hole between them for every 12 atoms.", "The crystal comes out as a metal with its U, which suits insulators: a U favours moments, and an order of charges or orbitals that would open a gap can be missed."]}, "run_times": {"this_property": ["r²SCAN single point (12 atoms, 96 k-points, spin-polarised, light settings): 27 s on 4 vCPUs (AMD EPYC).", "r²SCAN single point with exchange couplings (12 atoms, 605 k-points, spin-polarised): 26 min on 16 vCPUs (AMD EPYC).", "UppASD, classical Heisenberg Monte Carlo temperature scan with the model's ground state and spin waves (2 spins and 143 couplings per cell, supercells of some thousands of spins): 15 s on 16 vCPUs (Intel Xeon).", "Together these used 7.1 vCPU-hours."]}}